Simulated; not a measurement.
{"formula": "LiAlSi2O6", "space_group": "C2/c", "property": "relaxed structure and ground state", "method": {"name": "rVV10", "program": "VASP 6.6.1", "in_general": "The crystal is relaxed with density functional theory in VASP, a plane-wave PAW code, using rVV10, a nonlocal van der Waals functional, with spin. DFT starts from a learned potential's guess (PET-MAD or PET-OMat) where that lies near the starting structure, and from the starting structure too where the guess goes far. A few collinear magnetic orders are tried wherever a moment survives, and the relaxation keeps the starting symmetry unless such an order lowers it. All this is at 0 K, for perfectly ordered crystals, without zero-point energy, spin–orbit coupling or a Hubbard U. VASP gives the energies, forces and stresses, and our own optimiser moves the atoms and the cell, with the stress corrected for the finite cutoff."}, "values": {"volume_Å3_per_atom": 10.03, "density_g_per_cm3": 3.08, "formation_energy_eV_per_atom": -2.917, "band_gap_eV": 5.25, "least_direct_gap_eV": 5.36, "magnetic_order": "none"}, "structure": {"cell": {"a": 9.602, "b": 8.459, "c": 5.277, "beta": 110.52}, "sites": [["Li", "4e", 0, 0.2282, 0.25], ["Al", "4e", 0, 0.5942, 0.25], ["Si", "8f", 0.206, 0.0936, 0.74], ["O", "8f", 0.1093, 0.4163, 0.1421], ["O", "8f", 0.1349, 0.2675, 0.6984], ["O", "8f", 0.1431, 0.0174, 0.4328]], "relaxed_in": "rVV10", "starting_structure": "a measured one from the Crystallography Open Database", "before_relaxation": {"space_group": "C2/c", "cell": {"a": 9.462, "b": 8.392, "c": 5.221, "beta": 110.18}, "sites": [["Li", "4e", 0, 0.2253, 0.25], ["Al", "4e", 0, 0.5933, 0.25], ["Si", "8f", 0.2059, 0.0935, 0.7441], ["O", "8f", 0.1097, 0.4177, 0.1406], ["O", "8f", 0.1353, 0.2671, 0.6995], ["O", "8f", 0.1434, 0.0133, 0.4417]]}}, "measured": ["Measured at 293 K: a = 9.462 Å, b = 8.392 Å, c = 5.221 Å and β = 110.18° (Acta Crystallographica B, 1999; COD 2003129). The relaxed volume is 3.2% larger. In the measured cell, the relaxed fractional coordinates put every atom within 0.06 Å of its measured place."], "notes_on_the_results": {"notes": ["Relaxed LiAlSi₂O₆: space group C2/c, 20 atoms in the primitive cell, 10.03 Å³ per atom, 3.08 g/cm³", "Neighbours: Li has 6 O (2 at 2.09, 2 at 2.25 and 2 at 2.29 Å). Al has 6 O (2 at 1.83, 2 at 1.97 and 2 at 2.03 Å) [AlO₆ octahedron, uneven bonds, angles 79 to 101°]. Si has 4 O (1 at 1.60, 2 at 1.65 and 1 at 1.66 Å) [SiO₄ tetrahedron, angles 103 to 116°]. O1 has 1 Si at 1.66 Å, 2 Al at 1.97 and 2.03 Å and 1 Li at 2.09 Å. O2 has 1 Si at 1.60 Å, 1 Al at 1.83 Å (Si–O–Al 149°) and 1 Li at 2.29 Å. O3 has 2 Si at 1.65 Å (138° apart) and 1 Li at 2.25 Å. The shortest Li–Si distance is 2.88 Å, Li–Al 3.04 Å, Si–Si 3.08 Å, Al–Al 3.08 Å and Al–Si 3.14 Å.", "Formation energy: −2.917 eV per atom, from bcc Li (space group Im-3m), fcc Al (space group Fm-3m), Si (space group Fd-3m) and O₂ molecules.", "Magnetism: no moments survive from a start with parallel spins.", "Band gap (rVV10): 5.25 eV, indirect, from the zone-boundary point k = (1, 0, 0) to Γ. The least direct gap is 5.36 eV, at Γ. Here k is in the reciprocal axes of the conventional cell."]}, "run_times": {"this_calculation": ["VASP, rVV10 single point, 2 runs (20 atoms): 44 s (108 k-points) and 52 s (30 k-points, spin-polarised, light settings) on 32 vCPUs.", "The learned potential PET-OMat, finite-difference Hessian to precondition DFT's relaxation (20 atoms): 10 s on 4 vCPUs (AMD EPYC).", "VASP, rVV10 relaxation (20 atoms, 30 k-points, 3 steps): 74 s on 32 vCPUs (AMD EPYC).", "VASP, rVV10 single point with band energies (20 atoms, 48 k-points, bands at 115 k-points): 1.8 min on 32 vCPUs (Intel Xeon).", "Together these used 2.5 vCPU-hours."]}}